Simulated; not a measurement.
{"formula": "BaMg2Sn2", "space_group": "P4/nmm", "property": "optical response and colour of a metal", "method": {"name": "r²SCAN", "program": "dft", "known_error": "In our tests on 21 metals, its reflectance near 633 nm missed the measured one by 4 percentage points in the median, but by 19 to 28 in copper, TiN and AuAl₂, and in an earlier test by 38 in VN."}, "notes": ["The spectrum is that of independent particles, without local fields or spin–orbit coupling. The free electrons' damping isn't calculated, but taken as 0.1 eV. The transitions between bands are smeared by 0.1 eV, and their lifetimes, which would smooth peaks and dips, are left out.", "A reflectance is a flat surface's at normal incidence, and the colour is that of its mirror reflection in daylight. They and ε are means over polarisations. The film is free-standing and has that mean ε, and the sunlight is AM1.5G. The sphere is far smaller than the wavelength, and a value for a range is a mean over photon energy.", "The lowest plasmon is taken as the first energy at which ε₁ rises through zero with an ε₂ under 2, or under 5 if that zero is sharp. The strongest peak of energy loss can lie far higher. Over 8 eV ε₁ often grazes zero, so the plasmon can be many eV wide, and another zero could have counted. Its energy hasn't been tested against measurement.", "The remaining notes are on the crystal's structure and ground state.", "A crystal with this formula and space group has been made, but this one began from another, predicted structure, and needn't have the same arrangement of atoms."], "structure": {"origin_choice": 2, "cell": {"a": 4.902, "c": 12.172}, "sites": [["Ba", "2c", 0.25, 0.25, 0.252], ["Mg", "2a", 0.75, 0.25, 0], ["Mg", "2c", 0.25, 0.25, 0.6344], ["Sn", "2b", 0.75, 0.25, 0.5], ["Sn", "2c", 0.25, 0.25, 0.8652]], "relaxed_in": "r²SCAN", "starting_structure": "a calculated one from the Alexandria database"}, "values": {"unscreened_plasma_energy_of_free_electrons_eV": 4.18, "least_unscreened_plasma_energy_over_polarisations_eV": 0.51, "polarisation_of_plasmon_and_onset": "across c", "lowest_plasmon_eV": 11.14, "interband_onset_eV": null, "reflectance_percent": {"450 nm": 56, "550 nm": 49, "633 nm": 42, "650 nm": 41}, "permittivity_at_633_nm": {"ε1": 12, "ε2": 15}, "interband_ε2": {"0.5 eV": 16, "0.75 eV": 7.1, "1 eV": 5.6, "1.25 eV": 6.7, "1.5 eV": 9.5, "2 eV": 15, "3 eV": 18, "5 eV": 4.6}, "colour_CIELAB": {"L*": 75, "a*": -3, "b*": -7, "C*": 8}, "sunlight_absorbed_by_an_opaque_piece_percent": 49, "daylight_through_a_10_nm_film_percent": 22, "width_of_hyperbolic_range_eV": 0.83, "absorption_of_a_small_sphere_in_water_um2_per_um3": {"400 to 700 nm": 11, "700 to 1350 nm": 8.5}, "mean_interband_ε2_from_800_to_2500_nm": 7.8}, "ground_state": {"method": "r²SCAN", "program": "dft", "energy_above_hull_meV_per_atom": 10, "magnetic_order": "none"}, "notes_on_the_results": {"notes": ["The free electrons' plasma energy is 4.18 eV (5.1 across c and 0.5 along c). The plasmon is given for light polarised across c, where the crystal conducts best. That polarisation's ε₁ first rises through zero at 1.38 eV, but with an ε₂ of 7.4 that is too damped to count as a plasmon. The lowest zero that is sharp, or has little loss, is the plasmon at 11.14 eV.", "Up to 8 eV, the mean ε₂ of the transitions between bands has a local peak of 23 at 2.6 eV. For light polarised across c, the ε₂ of the transitions between bands is already over 1 at 0.3 eV, the lowest energy that is looked at, so no onset is given. A clear window, in which it stays under 1 just above the plasmon, is looked for only where the plasmon lies under 5 eV.", "At 633 nm, by axis, ε is 8.8 + 10i across c and 19 + 23i along c. Depending on the polarisation, it reflects 37% across c and 52% along c, a contrast of 15 points.", "Between 0.5 and 5 eV, a small sphere of it in water absorbs with its most prominent peak at 1.28 eV, where its cross-section for each volume is 13 μm² per μm³ and ε is −2.7 + 7.3i for the polarisation that absorbs most. By 5 eV that cross-section has risen further, to 112. The sphere's plasmon needs ε₁ near −3.5 and a small ε₂.", "From 0.3 eV, the lowest energy that is looked at, to 1.13 eV the crystal is hyperbolic: ε₁ is negative for one polarisation and positive for another, and in both larger in size than ε₂. The loss matters least at 0.72 eV, where ε is −42 + 16i across c and 19 + 5.4i along c. Its upper end is set by the negative ε₁, and just beyond it ε is −7.6 + 7.8i across c.", "The remaining notes are on the crystal's structure and ground state.", "The crystal lies 10 meV per atom above another structure of this formula, one from the Materials Project in space group P4/nmm too but with its atoms arranged differently."]}, "run_times": {"this_property": ["r²SCAN single point with independent-particle optics (10 atoms, 196 k-points, 98-point k-mesh for the optics, 149 bands, k·p interpolation between the k-points): 3.8 min on 4 vCPUs (Intel Xeon)."]}}